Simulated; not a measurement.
{"formula": "Eu4AmO(BO3)3", "space_group": "Cm", "property": "vacancy", "of": {"defect": "Am vacancy", "charge": 0}, "method": {"name": "r²SCAN supercell, relaxed in a fixed cell", "program": "dft", "known_error": "In 25 pure metals the vacancy's energy was 0.3 eV from the measured one on average and up to 1.1 eV off; no alloy or metallic compound was checked, and of magnetic compounds only two oxides, whose O vacancies were 0.3 and 0.9 eV too high."}, "notes": ["It is in a ferromagnetic supercell of 54 atoms that repeats every 9.7 Å.", "Without a U, a semilocal functional misjudges the 4f shell of Eu. So a vacancy that changes the number of 4f electrons may be 1 eV or more off, and in an oxide one that adds to them is probably too cheap.", "In the compound the chemical potential of Am is at most its element's, and wherever it is lower, the vacancy costs less by as much.", "The values leave out spin–orbit coupling.", "The remaining notes are on the crystal's structure and ground state.", "Nearly all the compounds of Am from which the hull is built are copies of like elements' compounds, so a missing competing phase is likelier than usual.", "r²SCAN can make the volume of a compound of divalent Eu 5% too small.", "A partly filled 5f shell has several states in r²SCAN, and a calculation can end in one that is up to 0.1 eV per atom above the lowest, with another gap and another ranking of the magnetic orders. In our tests against measurement, r²SCAN bound trivalent americium too weakly, by about 0.8 eV for each Am atom, and tetravalent by 0.4. So it can make americium divalent where it really isn't.", "The ground state's moments on americium are the spins alone, without the orbital moments that spin–orbit coupling brings. In trivalent americium, the usual kind, the orbital moment cancels the spin, so americium may really have no moment.", "r²SCAN can give a metal moments that are too large, or that the real one lacks, and can choose the wrong order."], "caution": "Some of these results are doubtful; see the notes after them.", "values": {"formation_energy_with_its_atom_put_in_its_element_eV": 2.79, "the_same_with_no_atom_moved_eV": 5.28, "element_as": "distorted double hcp Am (space group P6_3mc, antiferromagnetic in r²SCAN, unlike the real metal)", "change_of_net_moment_muB": null}, "structure": {"cell": {"a": 8.395, "b": 16.546, "c": 3.759, "beta": 101.45}, "sites": [["Eu", "4b", 0, 0.1123, 0], ["Eu", "4b", 0.1072, 0.3231, 0.3204], ["Am", "2a", 0.353, 0, 0.6697], ["B", "2a", 0.7325, 0, 0.3741], ["B", "4b", 0.2972, 0.1977, 0.7492], ["O", "2a", 0.1775, 0, 0.085], ["O", "2a", 0.5654, 0, 0.2883], ["O", "4b", 0.1444, 0.1779, 0.5556], ["O", "4b", 0.3177, 0.4277, 0.4178], ["O", "4b", 0.3168, 0.2685, 0.9455], ["O", "4b", 0.4287, 0.1473, 0.7432]], "relaxed_in": "r²SCAN", "starting_structure": "a guess, made by putting other elements into another crystal's structure, with its cell estimated from like compounds, by learned potentials and a fit to DFT's volumes"}, "ground_state": {"method": "r²SCAN", "program": "dft", "energy_above_hull_meV_per_atom": 2, "magnetic_order": "ferromagnetic", "kind_of_order_is_decided_in_this_method": false}, "notes_on_the_results": {"notes": ["Relaxing moves the nearest atoms: 6 O by 0.32 to 0.51 Å outwards. The distances that shorten by 0.4 Å or more, to under 3.6 Å, are 3 B–O from 4.09 to 3.58 Å, 5 O–O from 3.72 to 3.28 Å and 2 O–O from 3.76 to 3.35 Å.", "One Eu lies 6.4 Å away, about as far as the supercell reaches, yet its bond to one O, which is 4.6 Å from the defect, goes from 2.62 to 2.49 Å. So the distortion may be that of the defect and its copies together, and a lone one's may differ. A learned potential (PET-OMat) didn't learn Am, so DFT started from the undistorted crystal. Other minima weren't looked for, and one may be lower.", "The net moment changed by −21.5 μB, which is so much that the whole supercell's magnetisation has probably changed. So it isn't given as the vacancy's own, and the energy includes any such change.", "The supercell may have ended in another state of the 5f electrons than the perfect crystal, which would shift this energy.", "The remaining notes are on the crystal's structure and ground state.", "The magnetic order is undecided, since the lowest states are too close to rank with confidence.", "The ground state's Fermi level lies less than 0.1 eV below a gap of about 0.4 eV, with 1 hole between them for every 18 atoms. r²SCAN puts europium's filled 4f states too high, which often closes a gap, and then makes its magnetic order unreliable. In that functional the crystal's electrons nearly fill whole bands, so the real one may well be a semiconductor. r²SCAN puts the filled 5f levels of americium too high and the empty ones too low, which can close a gap, and then makes its magnetic order unreliable. Such salts are usually insulators, so the real crystal may well have a gap."]}, "run_times": {"this_property": ["Choice of a supercell: 2 s on 16 vCPUs (AMD EPYC).", "r²SCAN relaxation in a fixed cell, with its SCF unconverged (53 atoms, 3×3×3 k-mesh, spin-polarised): 7.0 min on 16 vCPUs (AMD EPYC).", "r²SCAN relaxation in a fixed cell (53 atoms, 3×3×3 k-mesh, spin-polarised, 11 steps): 97 min on 32 vCPUs (Intel Xeon).", "r²SCAN relaxation in a fixed cell (54 atoms, 3×3×3 k-mesh, spin-polarised, 6 steps): 14 min on 16 vCPUs (AMD EPYC).", "r²SCAN single point, with its SCF unconverged, 2 runs (spin-polarised): 64 min (18 atoms, 576 k-points) and 1.8 h (53 atoms, 192 k-points) on 16 vCPUs (Intel Xeon).", "r²SCAN single point, 2 runs (spin-polarised): 48 min (18 atoms, 576 k-points) and 3.6 h (53 atoms, 192 k-points) on 32 vCPUs (Intel Xeon).", "r²SCAN single point, 2 runs (spin-polarised): 2.6 min (18 atoms, 81 k-points) and 47 min (53 atoms, 3×3×3 k-mesh) on 16 vCPUs (Intel Xeon).", "Together these used 257 vCPU-hours.", "Its runs, timed or not, include those on the perfect crystal, but not any shared ones behind its element's energy."]}}